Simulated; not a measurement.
{"material": "amorphous Si₃₆H₃₅C₂₉ at 2.078 g/cm³", "nominal_atomic_percent": {"C": 29.0, "H": 35.0, "Si": 36.0}, "how_its_cells_were_made": "Learned potentials (NEPs) cooled 6 melts of about 132 atoms (starting temperature 3200 to 3700 K) at 7.1 to 32 K/ps, at the stated density. Of several coolings of each, the amorphous one of lowest energy was annealed by the learned potential PET-MAD. The amorphous ones were 6 from the NEP fitted to PBEsol. VASP, in r²SCAN+rVV10 without spin, then relaxed each glass's atoms at 0 K. Springs hindered gas molecules from forming while it was hot. The density is an input. So fast a quench leaves far more dangling bonds than a real film has, and the composition may really crystallise or unmix.", "cell": "Number 3 of 6. One cell's values scatter about the glass's.", "atoms_in_the_cell": {"C": 38, "H": 46, "Si": 48}, "structure": {"method": "A learned potential's quench, last relaxed in r²SCAN+rVV10 by our DFT code.", "cubic_cell_side_angstrom": 11.394, "positions_angstrom": {"C": [[4.48, 7.08, 7.83], [1.35, 1.33, 10.3], [2.67, 1.01, 7.34], [8.91, 10.4, 9.95], [11.11, 5.64, 6.73], [1.41, 5.46, 4.05], [0.47, 3.36, 8.62], [9.62, 10.61, 3.44], [8.44, 6.71, 6.29], [9.74, 4.91, 4.11], [7.35, 9.15, 7.68], [11.39, 0.14, 8.02], [4.21, 3.75, 4.55], [10.68, 7.83, 4.47], [4.06, 5.29, 1.98], [9.6, 7.32, 9.16], [11.02, 0.13, 0.8], [2.39, 4.38, 10.69], [7.32, 8.85, 4.4], [6.78, 5.84, 3.65], [5.94, 4.78, 6.4], [5.57, 9.06, 9.99], [5.07, 8.23, 1.86], [1.42, 6.69, 8.95], [2.41, 7.39, 0.39], [2.55, 9.5, 8.31], [6.88, 6.33, 8.84], [4.93, 6.13, 10.96], [1.91, 7.53, 6.09], [8.82, 4.41, 8.42], [2.13, 8.51, 3.19], [4.17, 6.61, 4.49], [0.34, 9.34, 10.28], [10.85, 8.66, 7.37], [2.87, 10.24, 0.29], [2.67, 4.76, 7.13], [9.57, 1.72, 9.95], [1.19, 10.32, 5.52]], "H": [[3.44, 11.1, 0.68], [8.17, 3.85, 2.24], [9.91, 10.91, 5.97], [0.04, 4.18, 2.01], [2.37, 1.87, 3.9], [8.88, 6.1, 1.77], [9.37, 1.81, 2.54], [7.19, 7.59, 0.23], [5.46, 10.15, 5.99], [4.36, 1.86, 2.51], [10.12, 3.04, 6.48], [6.94, 3.13, 4.32], [4.53, 2.28, 8.94], [8.58, 5.49, 11.05], [6.54, 0.12, 9.06], [4.47, 0.99, 4.73], [5.28, 3.38, 0.18], [8.69, 0.54, 7.58], [5.38, 10.54, 3.38], [6.81, 4.9, 1.18], [10.09, 10.74, 4.41], [0.15, 6.79, 1.99], [11.11, 3.42, 0.01], [5.43, 1.06, 7.04], [9.48, 8.39, 0.3], [0.24, 2.92, 4.04], [7.58, 11.23, 5.83], [11.25, 1.15, 1.15], [11.3, 6.83, 11.16], [8.24, 0.55, 0.82], [8.79, 1.42, 4.8], [7.25, 0.77, 3.08], [2.18, 2.48, 1.25], [3.85, 9.23, 5.21], [7.45, 3.4, 10.59], [7.21, 2.16, 8.58], [4.16, 11.39, 9.57], [11.3, 1.43, 5.51], [7.18, 9.98, 1.88], [8.92, 8.16, 2.37], [3.92, 1.98, 11.07], [2.8, 11.11, 3.32], [4.8, 4.36, 8.92], [11.1, 9.06, 1.77], [9.36, 4.05, 4.7], [1.36, 4.55, 11.07]], "Si": [[4.17, 3.93, 6.44], [0.51, 9.76, 8.51], [9.98, 6.26, 5.37], [5.72, 7.8, 0.07], [1.08, 7.58, 10.61], [3.11, 8.65, 1.49], [0.38, 8.61, 5.81], [1.27, 1.5, 8.43], [6.04, 7.99, 8.46], [1.84, 4.76, 8.86], [8.95, 8.11, 7.56], [6.92, 9.91, 5.97], [9.89, 8.83, 10.34], [5.13, 6.51, 6.13], [7.08, 7.13, 5.06], [3.79, 9.99, 9.9], [9.64, 0.32, 8.7], [1.1, 10.94, 11.13], [8.38, 5.2, 2.84], [10.47, 4.05, 7.53], [11.08, 10.46, 2.31], [3.27, 5.11, 3.69], [11.16, 6.94, 8.12], [8.69, 0.84, 3.44], [6.21, 9.43, 2.86], [9.13, 8.83, 3.68], [5.16, 6.61, 2.87], [8.2, 2.91, 9.4], [11.22, 2.54, 10.2], [9.34, 0.34, 11.25], [3.85, 2.05, 3.9], [0.03, 4.29, 3.49], [0.72, 7.19, 3.3], [1.46, 5.68, 5.99], [11.25, 0.11, 6.17], [7.5, 5.37, 7.35], [7.12, 10.17, 9.31], [2.44, 10.71, 6.9], [3.24, 5.81, 0.32], [6.06, 4.3, 4.6], [2.66, 7.66, 7.82], [3.08, 8.03, 4.73], [1.61, 10.28, 3.65], [5.16, 5.77, 9.18], [5.41, 4.74, 0.75], [4.26, 1.81, 7.55], [8.52, 5.91, 9.63], [2.55, 2.52, 11.19]]}}, "density": {"method": "It's an input.", "g_per_cm3": 2.08}, "pressure": {"method": "The static pressure at that density, in r²SCAN+rVV10 by our DFT code.", "known_error": "It was within 1.5 GPa of VASP's in 19 films. It depends on the quench, and isn't a prediction of a deposited film's stress.", "gpa": -3.2}, "thermal_conductivity": {"method": "Calculated by the harmonic theory of Allen and Feldman, in r²SCAN+rVV10 without spin, by our plane-wave PAW DFT code. That relaxed the cell's atoms again at its volume, to 0.003 eV/Å, and found its force constants by perturbation theory, at 500 eV and the k-point (¼, ¼, ¼). They were interpolated to 4×4×4 wavevectors. The long-ranged forces of the Born charges are left out in this cell, where the filled and empty levels at that k-point, which may be a defect's, lie within 0.5 eV, and the levels there are smeared by 0.05 eV. A mode's diffusivity sums its couplings to the others by the heat flux, and we gave that sum's delta function a Gaussian's standard deviation of 1.7 meV, which is four spacings of the lower half of the modes. The modes have Bose–Einstein statistics, and the structure is frozen at every temperature. Anharmonicity, the long free paths of sound waves, any electrons' heat and a film's interfaces are left out.", "known_error": "It failed its check, and can read far too low. For 17 films of silicon nitride, silicon and carbon at room temperature, it gave a median 0.7 of the measured value, and 0.4 to 1.0 for eight in ten. It told them apart no better than one constant does. Hydrogenated silicon came out at a third of the measured value, and a bulk diamond-like carbon at under a tenth. Three carbon films read 0.8 to 1.5 at room temperature, and 0.4 to 0.9 at 100 K.", "cautions": ["Some of these results are doubtful; see the notes after them."], "at_300_k_w_per_m_k": 0.694, "along_x_y_and_z_at_300_k_w_per_m_k": [0.803, 0.555, 0.725], "by_temperature_w_per_m_k": {"100 K": 0.301, "150 K": 0.449, "200 K": 0.556, "250 K": 0.635, "300 K": 0.694, "400 K": 0.773, "500 K": 0.819, "600 K": 0.848}, "notes_on_the_results": {"cautions": ["In this cell, halving or doubling the Gaussian changes the value at 100 K by 13%."]}}, "run_times": ["r²SCAN+rVV10 relaxation, perturbation theory and Allen–Feldman sums in our DFT code (132 atoms): 810 s on 16 vCPUs (AMD EPYC)."]}